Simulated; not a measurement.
{"formula": "Ti2AlB2", "space_group": "P4/mbm", "property": "orbital make-up of the electronic states", "method": {"name": "r²SCAN, with Löwdin's projections of the states", "program": "our DFT code", "known_error": "In our tests on 61 crystals, our DFT code and VASP agreed within 0.05 eV on a centre and 1 point on a share nine times in ten, but another choice of orbitals often changes a share by 10 to 60% of itself, and typically moves a centre by 0.1 eV, or by 0.3 for an early metal's d and 0.7 for a metal's p."}, "notes": ["Our DFT code projects the states on free atoms' orbitals, made orthogonal by Löwdin's method, and our own script averages over energy, so counts and shares are approximate.", "A shell's centre is the mean energy of the middle 80% of its filled states, over all its element's atoms, and its marks are the means around their 10% and 90% points. Its count includes its share of the bonds, so a formally empty shell has one too.", "Energies are from the Fermi level, and states are counted down to −17 eV. A shell may have gaps between its marks, so its centre is a mean and needn't be a level. Weight in a distant band can pull a mark far out, and the centre too.", "Densities of states are of both spins, and are converged to about 5%, except beside narrow peaks and in dips. Those at the Fermi level are averaged over about 0.1 eV, so beside a steep edge they take in its tail.", "The rest of the states lies in shells that aren't named, such as most elements' outer s, or in no orbital, as between the atoms. Most metals' empty p shells aren't projected on, so their neighbours' counts and shares take in part of that weight."], "caution": "The crystal's structure or ground state is in some doubt; see the notes after the results.", "values": {"filled_shells": {"Ti 3d": {"electrons_per_atom": 2.9, "centre_eV": -2.54, "lower_mark_eV": -6.3, "upper_mark_eV": -0.6}, "Al 3p": {"electrons_per_atom": 2.1, "centre_eV": -4.37, "lower_mark_eV": -9.2, "upper_mark_eV": -1.8}, "B 2p": {"electrons_per_atom": 2.7, "centre_eV": -3.84, "lower_mark_eV": -7.8, "upper_mark_eV": -1.7}}, "states_at_the_fermi_level_per_eV_per_atom": 0.32, "mean_states_per_eV_per_atom_in_ranges_from_the_fermi_level": {"−1.5 to 0 eV": 0.3, "−0.3 to 0 eV": 0.24, "0 to 0.3 eV": 0.62, "0 to 1.5 eV": 0.61}, "shares_at_the_fermi_level_percent": {"Ti 3d": 85, "B 2p": 7, "Al 3p": 4, "the rest": 4}, "states_at_the_fermi_level_per_eV_per_atom_of_its_element": {"Ti 3d": 0.67, "Al 3p": 0.071, "B 2p": 0.054}}, "structure": {"cell": {"a": 5.743, "c": 3.378}, "sites": [["Ti", "4g", 0.1762, 0.6762, 0], ["Al", "2b", 0, 0, 0.5], ["B", "4h", 0.3926, 0.8926, 0.5]], "relaxed_in": "r²SCAN", "starting_structure": "a calculated one from the Alexandria database"}, "ground_state": {"method": "r²SCAN", "program": "our DFT code", "energy_above_hull_meV_per_atom": 88, "magnetic_order": "none"}, "notes_on_the_results": {"notes": ["Within 1.5 eV of the Fermi level the density of states, per eV and atom and averaged over about 0.1 eV, is highest (1.24) at +0.80 eV. It stays above half of that from +0.12 to +0.97 eV. Within 1.5 eV of the Fermi level it is lowest (0.21) at −0.25 eV.", "The remaining notes are on the crystal's structure and ground state.", "Another structure of this formula, one from Alexandria in space group Cmmm, lies 63 meV per atom below the crystal."]}, "run_times": {"this_property": ["Our DFT code, r²SCAN single point with density of states (10 atoms, 396 k-points, 2,736-point k-mesh for the density of states): 13 s on 16 vCPUs (Intel Xeon)."]}}